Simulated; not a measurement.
{"formula": "LaBiF6", "space_group": "Amm2", "property": "Bader charges", "method": {"name": "r²SCAN, with Bader's analysis of the density", "program": "our DFT code", "known_error": "In our tests on over 100 crystals, our DFT code's and VASP's mean charges of an element differed by 0.01 e in the median, and by about 0.3 e at most, in perchlorates, where our DFT code's match a calculation with all the electrons."}, "notes": ["A Bader charge is not an oxidation state: in a salt it's usually smaller, and in an alloy it also counts how the atoms share the space.", "Our own script averages the atoms' charges, and gives any maximum of the density on a bond between two like atoms of a non-metal or metalloid to those atoms.", "The values leave out spin–orbit coupling.", "The remaining notes are on the crystal's structure and ground state.", "Without spin–orbit coupling, the gap in r²SCAN of a compound of Pb, Bi or Po can be far wider than the real one, as it is in PbTe and Bi₂Te₃.", "With spin–orbit coupling a gap in r²SCAN is usually too narrow, so it needn't be nearer the real one than the gap without."], "values": {"mean_charges_e": {"La": 2.4, "Bi": 2.3, "F": -0.78}, "mean_basin_volumes_Å3": {"La": 17.0, "Bi": 16.0, "F": 13.0}}, "structure": {"cell": {"a": 7.31, "b": 3.891, "c": 7.818}, "sites": [["La", "2a", 0, 0, 0], ["Bi", "2b", 0.5, 0, 0.4684], ["F", "2a", 0, 0, 0.6919], ["F", "2b", 0.5, 0, 0.752], ["F", "4c", 0.1796, 0, 0.3885], ["F", "4c", 0.3282, 0, 0.0594]], "relaxed_in": "r²SCAN", "starting_structure": "a calculated one, made by putting other elements into a structure from the Materials Project or the Crystallography Open Database and relaxing it with the learned potential PET-OMat"}, "ground_state": {"method": "r²SCAN", "program": "our DFT code", "energy_above_hull_meV_per_atom": 22, "magnetic_order": "none"}, "run_times": {"this_property": ["Our DFT code, r²SCAN single point with Bader charges (8 atoms, 400 k-points): 21 s on 4 vCPUs (AMD EPYC)."]}}